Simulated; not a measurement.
{"formula": "BiSb3O9", "space_group": "P2_1/m", "property": "point defect", "of": {"defect": "W on Sb's site", "site": ["Sb", "2a", 0, 0, 0]}, "method": {"name": "HSE06 supercell at one k-point, with the atoms held where r²SCAN left them after a search in PBEsol, and corrected for its size", "program": "VASP 6.6.1, with our DFT code for the band gap and the permittivities, and pydefect 0.10.1 for the correction"}, "notes": ["Charges from +1 to −1 were calculated, in a supercell of 104 atoms whose images lie 11.0 Å apart. There, at one mean-value k-point, away from Γ, VASP relaxed twelve defect structures with PBEsol, and then, with r²SCAN, the best at each charge that the defect held. A relaxation stops, often at its first step in the second functional, once it is predicted to gain under 4 meV more in the first or 8 meV in the second, and that gain is counted. One that runs out of steps may have up to 50 meV left. The size correction (after Kumagai and Oba) uses a static permittivity of 15 to 25 by axis. Of two sites it is on the one that is lowest at a charge of +1, by 0.41 eV in PBEsol. Its other charges were started only there, and on another site its levels may differ.", "Only the nearest neighbours are listed, so longer bonds may be left out."], "caution": "Some of these results are doubtful; see the notes after them.", "structure": {"cell": {"a": 5.456, "b": 7.516, "c": 8.077, "beta": 93.85}, "sites": [["Bi", "2e", 0.0461, 0.25, 0.4316], ["Sb", "2a", 0, 0, 0], ["Sb", "4f", 0.4704, 0.0052, 0.6993], ["O", "2e", 0.1052, 0.25, 0.9909], ["O", "2e", 0.3519, 0.25, 0.6628], ["O", "2e", 0.4204, 0.25, 0.3072], ["O", "4f", 0.1514, 0.5555, 0.7826], ["O", "4f", 0.272, 0.5352, 0.4717], ["O", "4f", 0.3161, 0.5615, 0.1155]], "relaxed_in": "r²SCAN", "starting_structure": "a calculated one from the Alexandria database"}, "values": {"host_band_gap_eV": 3.68, "stable_charges": [1, 0, -1], "transition_levels": [{"charges": "+1/0", "above_valence_band_eV": 3.26, "below_conduction_band_eV": 0.43}, {"charges": "0/-1", "above_valence_band_eV": 3.49, "below_conduction_band_eV": 0.19}]}, "ground_state": {"method": "r²SCAN", "program": "our DFT code", "energy_above_hull_meV_per_atom": 2, "magnetic_order": "none"}, "notes_on_the_results": {"notes": ["VASP then ran HSE06 on three of the defect's structures and on the perfect cell, with the atoms held. Those are the states that were stable in r²SCAN or might become so, with any other spin that lay lowest in PBEsol but that neither of the two could hold, and the hybrid hasn't tested any other charge. The valence-band top is the perfect cell's highest level, moved by r²SCAN's step from its k-point to the true top, and the gap of 3.7 eV is HSE06's by our DFT code. These values leave out spin–orbit coupling, which narrows the ground state's gap by 0.05 eV.", "As the Fermi level rises through the gap, the defect's charge goes from +1 to 0, then −1. (+1/0) lies 3.26 eV above the valence-band top and 0.43 eV below the conduction-band bottom. (0/−1) lies 3.49 eV above the valence-band top and 0.19 eV below the conduction-band bottom.", "Counting from the valence-band top, the study from r²SCAN's energies, in the same gap, has (+1/0) at 3.07 eV; (0/−1) unsettled at 3.68 eV. That study's energy at a charge of 0 isn't plain r²SCAN's, whose self-interaction tends to spread a carrier. The trapped electron's energy is taken from its orbital, as calculated in the same structure without that carrier.", "At a charge of +1, it has 6 O at 1.89 to 1.99 Å, where Sb had 6 O at 1.96 to 2.03 Å. At a charge of 0, with one unpaired electron and 78% of the atoms' spin on one W, it has 6 O at 1.89 to 2.04 Å, where Sb had 6 O at 1.96 to 2.03 Å. At a charge of −1, it has 6 O at 1.79 to 2.06 Å, where Sb had 6 O at 1.96 to 2.03 Å.", "At a charge of −1, HSE06 leaves a force of 1.0 eV/Å, net of any in the perfect cell, on an atom, so that state might gain up to some tenths of an eV by relaxing. With self-interaction taken out, the study in r²SCAN traps an electron 0.61 eV from the conduction-band bottom, at a charge of 0. Methods can differ by half an eV or more on such a carrier, even on one structure.", "Where W has a partly filled d or f shell, its levels are less sure, since its structures and spins come from semilocal functionals, and a hybrid too can misplace such a shell. At a charge of −1 the extra electrons spread widely from each of the search's usual starting structures that settled in PBEsol, whose conduction band lies too low. So four distorted starting structures were relaxed again at a k-point where that band lies 0.18 eV higher. The lowest structure that kept those electrons localised was relaxed in r²SCAN at the usual k-point, and kept them there too.", "The charge 0 is stable by only 0.12 eV, which is within this method's error, so it may not be stable at all. In such a compound of Bi, HSE06's gap may be too wide as well as too narrow, and the levels' depths err with it.", "The remaining notes are on the crystal's structure and ground state.", "Without spin–orbit coupling, a wide gap in r²SCAN of an oxide of Bi is typically within about 10% of the measured edge of absorption."], "on_the_method": {"known_error": "Twenty donors' levels were 0.13 eV from measured ones on average, but the eight deeper than 0.1 eV were 0.3 off and the worst 1.2."}}, "run_times": {"this_property": ["Our DFT code, HSE06 single point with band energies (26 atoms, 36 k-points, bands at 3 k-points): 3.5 min on 16 vCPUs (AMD EPYC).", "Our DFT code, r²SCAN single point with band energies (26 atoms, 72 k-points, bands at 4 k-points): 11 s on 16 vCPUs (AMD EPYC).", "Our DFT code, r²SCAN DFPT Γ-point phonons, permittivity and Born charges with their ground state (26 atoms, 48 k-points, further k-points of its own for the field's response): 89 s on 16 vCPUs (AMD EPYC).", "pydefect, finite-size charge corrections, 22 runs: 2 to 5 s each on 4 vCPUs, summing to 66 s.", "Its runs, timed or not, include those on the perfect crystal, and the semilocal search for the defect's structures."]}}